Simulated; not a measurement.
{"formula": "Na4ThMo4O16", "space_group": "I4_1/a", "property": "Bader charges", "method": {"name": "r²SCAN, with Bader's analysis of the density", "program": "our DFT code", "known_error": "In our tests on over 100 crystals, our DFT code's and VASP's mean charges of an element differed by 0.01 e in the median, and by about 0.3 e at most, in perchlorates, where our DFT code's match a calculation with all the electrons."}, "notes": ["Sites are numbered by element in the order of the structure's list, and are given only where an element's atoms differ by 0.05 e or more.", "A Bader charge is not an oxidation state: in a salt it's usually smaller, and in an alloy it also counts how the atoms share the space.", "Our own script averages the atoms' charges, and gives any maximum of the density on a bond between two like atoms of a non-metal or metalloid to those atoms.", "The values leave out spin–orbit coupling.", "The remaining notes are on the crystal's structure and ground state.", "In a wide-gap oxide of Ti, V, Nb, Ta, Mo or W, the gap in r²SCAN is typically 0 to 15% below the measured edge of absorption, by our tests."], "values": {"mean_charges_e": {"Na": 0.9, "Th": 2.9, "Mo": 2.73, "O": -1.09}, "charges_of_unlike_sites_e": {"O1": -1.01, "O2": -1.15, "O3": -1.17, "O4": -1.04}, "mean_basin_volumes_Å3": {"Na": 8.8, "Th": 16.8, "Mo": 10.5, "O": 16.7}}, "structure": {"origin_choice": 2, "cell": {"a": 11.435, "c": 11.807}, "sites": [["Na", "16f", 0.1198, 0.0316, 0.3438], ["Th", "4a", 0, 0.25, 0.125], ["Mo", "16f", 0.0917, 0.0689, 0.8669], ["O", "16f", 0.0399, 0.4088, 0.7975], ["O", "16f", 0.0605, 0.3637, 0.2873], ["O", "16f", 0.0887, 0.4288, 0.06], ["O", "16f", 0.1781, 0.4561, 0.4805]], "relaxed_in": "r²SCAN", "starting_structure": "a calculated one from the Materials Project"}, "ground_state": {"method": "r²SCAN", "program": "our DFT code", "energy_above_hull_meV_per_atom": 0, "magnetic_order": "none"}, "notes_on_the_results": {"notes": ["The basins leave out 6% of the cell, where the density is under 0.001 electrons per bohr³."]}, "run_times": {"this_property": ["Our DFT code, r²SCAN single point with Bader charges (50 atoms, 4×4×4 k-mesh): 39 s on 16 vCPUs (Intel Xeon)."]}}